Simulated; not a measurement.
{"series": "added H, on bare W(110)", "what_changes": "the coverage", "about": "These values are gathered from the members' own records, and the series may have further members that aren't given here. A pair of members is compared in the methods that have both. The methods disagree on it if two put it in opposite orders, each by more than any stated margin, and it's otherwise too close to tell if one is within that margin. Signs are counted likewise. A percentage is null where the mean size is within the margin. Agreement between methods doesn't show that they're right.", "quantities": [{"quantity": "the mean energy of 1/2 H₂(g) → H(surface), in eV", "methods_and_checks": ["r²SCAN+rVV10, on the lowest structures that a search on learned potentials and DFT's relaxations found. A mean or a change counts from the starting surface. RPBE and rev-vdW-DF2 are single points on the r²SCAN+rVV10 structures and lattice, and of those only rev-vdW-DF2 has dispersion. The cell keeps the untreated lattice, so a modified layer can be strained. Energies have no zero-point, thermal or spin–orbit terms, and none is a barrier. Against measurements, r²SCAN+rVV10 overbound atoms on metals by a mean 12% of their bonds (28% for halogens), where RPBE erred by 5%, and its shifts of levels were off by 38%. Both missed our marks."], "members": [{"member": "1.2 per nm², or 1/12 for each (1×1) cell of the unreconstructed face", "note": "The added atoms lie on the surface, and break none of its back bonds.", "r²SCAN+rVV10": -0.85, "RPBE": -0.6, "rev-vdW-DF2": -0.71}, {"member": "3.5 per nm², or 1/4 for each (1×1) cell of the unreconstructed face", "note": "The added atoms lie on the surface, and break none of its back bonds.", "r²SCAN+rVV10": -0.88, "RPBE": -0.62, "rev-vdW-DF2": -0.74}, {"member": "4.7 per nm², or 1/3 for each (1×1) cell of the unreconstructed face", "note": "The added atoms lie on the surface, and break none of its back bonds.", "r²SCAN+rVV10": -0.87, "RPBE": -0.61, "rev-vdW-DF2": -0.73}, {"member": "7.1 per nm², or 1/2 for each (1×1) cell of the unreconstructed face", "note": "The added atoms lie on the surface, and break none of its back bonds.", "r²SCAN+rVV10": -0.86, "RPBE": -0.6, "rev-vdW-DF2": -0.72}, {"member": "10.6 per nm², or 3/4 for each (1×1) cell of the unreconstructed face", "note": "The added atoms lie on the surface, and break none of its back bonds.", "r²SCAN+rVV10": -0.85, "RPBE": -0.6, "rev-vdW-DF2": -0.73}, {"member": "14.2 per nm², or 1 for each (1×1) cell of the unreconstructed face", "note": "The added atoms lie on the surface, and break none of its back bonds.", "r²SCAN+rVV10": -0.83, "RPBE": -0.58, "rev-vdW-DF2": -0.71}, {"member": "21.2 per nm², or 3/2 for each (1×1) cell of the unreconstructed face", "note": "The added atoms lie on the surface, and break none of its back bonds.", "r²SCAN+rVV10": -0.61, "RPBE": -0.39, "rev-vdW-DF2": -0.52}, {"member": "28.3 per nm², or 2 for each (1×1) cell of the unreconstructed face", "note": "The added atoms lie on the surface, and break none of its back bonds.", "r²SCAN+rVV10": -0.42, "RPBE": -0.2, "rev-vdW-DF2": -0.33}], "agreement": {"margin": 0.03, "all methods": {"on_each_member's_sign": {"agree": 8, "disagree": 0}, "on_each_pair's_order": {"agree": 13, "disagree": 0, "too_close_to_tell": 15}}, "RPBE against r²SCAN+rVV10": {"on_each_member's_sign": {"agree": 8, "disagree": 0}, "on_each_pair's_order": {"agree": 14, "disagree": 0, "too_close_to_tell": 14}, "mean_difference": 0.246, "mean_absolute_difference_as_percent_of_the_mean_size": 31.9, "mean_absolute_difference_in_changes_between_members_as_percent_of_their_mean_size": 11.1}, "rev-vdW-DF2 against r²SCAN+rVV10": {"on_each_member's_sign": {"agree": 8, "disagree": 0}, "on_each_pair's_order": {"agree": 13, "disagree": 0, "too_close_to_tell": 15}, "mean_difference": 0.122, "mean_absolute_difference_as_percent_of_the_mean_size": 15.9, "mean_absolute_difference_in_changes_between_members_as_percent_of_their_mean_size": 14.8}}}, {"quantity": "the change of the work function, in eV", "methods_and_checks": ["r²SCAN+rVV10, on the lowest structures that a search on learned potentials and DFT's relaxations found. A mean or a change counts from the starting surface. RPBE and rev-vdW-DF2 are single points on the r²SCAN+rVV10 structures and lattice, and of those only rev-vdW-DF2 has dispersion. The cell keeps the untreated lattice, so a modified layer can be strained. Energies have no zero-point, thermal or spin–orbit terms, and none is a barrier. Against measurements, r²SCAN+rVV10 overbound atoms on metals by a mean 12% of their bonds (28% for halogens), where RPBE erred by 5%, and its shifts of levels were off by 38%. Both missed our marks."], "members": [{"member": "1.2 per nm², or 1/12 for each (1×1) cell of the unreconstructed face", "r²SCAN+rVV10": -0.03, "RPBE": -0.02, "rev-vdW-DF2": -0.02}, {"member": "3.5 per nm², or 1/4 for each (1×1) cell of the unreconstructed face", "r²SCAN+rVV10": -0.11, "RPBE": -0.08, "rev-vdW-DF2": -0.07}, {"member": "4.7 per nm², or 1/3 for each (1×1) cell of the unreconstructed face", "r²SCAN+rVV10": -0.13, "RPBE": -0.1, "rev-vdW-DF2": -0.09}, {"member": "7.1 per nm², or 1/2 for each (1×1) cell of the unreconstructed face", "r²SCAN+rVV10": -0.22, "RPBE": -0.16, "rev-vdW-DF2": -0.15}, {"member": "10.6 per nm², or 3/4 for each (1×1) cell of the unreconstructed face", "r²SCAN+rVV10": -0.36, "RPBE": -0.27, "rev-vdW-DF2": -0.26}, {"member": "14.2 per nm², or 1 for each (1×1) cell of the unreconstructed face", "r²SCAN+rVV10": -0.53, "RPBE": -0.41, "rev-vdW-DF2": -0.39}, {"member": "21.2 per nm², or 3/2 for each (1×1) cell of the unreconstructed face", "r²SCAN+rVV10": -0.1, "RPBE": -0.04, "rev-vdW-DF2": -0.08}, {"member": "28.3 per nm², or 2 for each (1×1) cell of the unreconstructed face", "r²SCAN+rVV10": -0.5, "RPBE": -0.39, "rev-vdW-DF2": -0.44}], "agreement": {"margin": 0.03, "all methods": {"on_each_member's_sign": {"agree": 7, "disagree": 0, "too_close_to_tell": 1}, "on_each_pair's_order": {"agree": 23, "disagree": 0, "too_close_to_tell": 5}}, "RPBE against r²SCAN+rVV10": {"on_each_member's_sign": {"agree": 7, "disagree": 0, "too_close_to_tell": 1}, "on_each_pair's_order": {"agree": 23, "disagree": 0, "too_close_to_tell": 5}, "mean_difference": 0.0638, "mean_absolute_difference_as_percent_of_the_mean_size": 25.8, "mean_absolute_difference_in_changes_between_members_as_percent_of_their_mean_size": 21.3}, "rev-vdW-DF2 against r²SCAN+rVV10": {"on_each_member's_sign": {"agree": 7, "disagree": 0, "too_close_to_tell": 1}, "on_each_pair's_order": {"agree": 24, "disagree": 0, "too_close_to_tell": 4}, "mean_difference": 0.06, "mean_absolute_difference_as_percent_of_the_mean_size": 24.2, "mean_absolute_difference_in_changes_between_members_as_percent_of_their_mean_size": 22.4}}}, {"quantity": "the energy to take off W(g), in eV", "methods_and_checks": ["r²SCAN+rVV10. Each value is one local removal from the lowest structure that a search found, with ligands from within 5 Å. What stays behind was only relaxed, so a value is an upper bound, and can jump by several eV between members with the atom that was within reach and how well its hole heals. All the methods share those structures, so their agreement doesn't make such a jump a trend in etching. None has been checked against a measurement. RPBE and rev-vdW-DF2 are single points on the r²SCAN+rVV10 structures and lattice, and of those only rev-vdW-DF2 has dispersion. The cell keeps the untreated lattice, so a modified layer can be strained. Energies have no zero-point, thermal or spin–orbit terms, and none is a barrier."], "members": [{"member": "1.2 per nm², or 1/12 for each (1×1) cell of the unreconstructed face", "note": "Bonds cut: 6 W–W and 1 W–H.", "r²SCAN+rVV10": 10.24, "RPBE": 9.29, "rev-vdW-DF2": 10.39}, {"member": "3.5 per nm², or 1/4 for each (1×1) cell of the unreconstructed face", "note": "Bonds cut: 6 W–W and 1 W–H.", "r²SCAN+rVV10": 10.31, "RPBE": 9.36, "rev-vdW-DF2": 10.48}, {"member": "4.7 per nm², or 1/3 for each (1×1) cell of the unreconstructed face", "note": "Bonds cut: 6 W–W and 1 W–H.", "r²SCAN+rVV10": 9.99, "RPBE": 9.05, "rev-vdW-DF2": 10.18}, {"member": "7.1 per nm², or 1/2 for each (1×1) cell of the unreconstructed face", "note": "Bonds cut: 6 W–W and 1 W–H.", "r²SCAN+rVV10": 10.0, "RPBE": 9.05, "rev-vdW-DF2": 10.18}, {"member": "10.6 per nm², or 3/4 for each (1×1) cell of the unreconstructed face", "note": "Bonds cut: 6 W–W and 2 W–H.", "r²SCAN+rVV10": 9.87, "RPBE": 8.93, "rev-vdW-DF2": 10.12}, {"member": "14.2 per nm², or 1 for each (1×1) cell of the unreconstructed face", "note": "Bonds cut: 6 W–W and 3 W–H.", "r²SCAN+rVV10": 9.8, "RPBE": 8.79, "rev-vdW-DF2": 10.02}, {"member": "21.2 per nm², or 3/2 for each (1×1) cell of the unreconstructed face", "note": "Bonds cut: 6 W–W and 4 W–H.", "r²SCAN+rVV10": 9.08, "RPBE": 8.15, "rev-vdW-DF2": 9.32}], "agreement": {"margin": 0.03, "all methods": {"on_each_member's_sign": {"agree": 7, "disagree": 0}, "on_each_pair's_order": {"agree": 20, "disagree": 0, "too_close_to_tell": 1}}, "RPBE against r²SCAN+rVV10": {"on_each_member's_sign": {"agree": 7, "disagree": 0}, "on_each_pair's_order": {"agree": 20, "disagree": 0, "too_close_to_tell": 1}, "mean_difference": -0.953, "mean_absolute_difference_as_percent_of_the_mean_size": 9.6, "mean_absolute_difference_in_changes_between_members_as_percent_of_their_mean_size": 5.7}, "rev-vdW-DF2 against r²SCAN+rVV10": {"on_each_member's_sign": {"agree": 7, "disagree": 0}, "on_each_pair's_order": {"agree": 20, "disagree": 0, "too_close_to_tell": 1}, "mean_difference": 0.2, "mean_absolute_difference_as_percent_of_the_mean_size": 2.0, "mean_absolute_difference_in_changes_between_members_as_percent_of_their_mean_size": 10.2}}}]}